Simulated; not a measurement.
{"formula": "Mg16CrAl12", "space_group": "R3m", "property": "electric field gradients and quadrupole couplings", "method": {"name": "r²SCAN", "program": "dft", "known_error": "In our tests on 74 crystals, none a known magnet or with a U, 83 quadrupole couplings lay typically 10% from the measured ones, but small ones can be far off, and in four salts with nearly degenerate d orbitals Fe's Mössbauer splittings were mostly 1.6 to 3 times too large."}, "notes": ["The gradients are for atoms at rest. Vzz is the tensor's principal value of largest size. A coupling is the size of eQVzz/h, for the isotope's tabulated quadrupole moment Q (Stone, IAEA, INDC(NDS)-0833, 2021). A site's number counts its element's sites in the structure's order.", "The remaining notes are on the crystal's structure and ground state.", "r²SCAN puts the magnetic metals Cr, Fe and Co too low in energy beside many of their compounds, so one that has been made can seem unstable, most of all where that element is among its competing phases.", "r²SCAN can give a metal moments that are too large, or that the real one lacks, and can choose the wrong order."], "caution": "Some of these results are doubtful; see the notes after them.", "structure": {"cell": {"a": 14.647, "c": 9.121}, "sites": [["Mg", "3a", 0, 0, 0], ["Mg", "9b", 0.1004, 0.8996, 0.4973], ["Mg", "9b", 0.1163, 0.8837, 0.8901], ["Mg", "9b", 0.2009, 0.7991, 0.1206], ["Mg", "18c", 0.0387, 0.3603, 0.3656], ["Cr", "3a", 0, 0, 0.3133], ["Al", "9b", 0.2089, 0.7911, 0.6092], ["Al", "9b", 0.2709, 0.7291, 0.3725], ["Al", "18c", 0.001, 0.1829, 0.1888]], "relaxed_in": "r²SCAN", "starting_structure": "a calculated one from the Alexandria database"}, "values": {"sites": {"Mg1": {"Vzz_1e21_V_per_m2": -0.5, "asymmetry": 0.03, "isotope": "25Mg", "quadrupole_coupling_size_MHz": 2.4, "highest_NQR_line_MHz": 0.72}, "Mg2": {"Vzz_1e21_V_per_m2": -0.3, "asymmetry": 0.81, "isotope": "25Mg", "quadrupole_coupling_size_MHz": 1.47, "highest_NQR_line_MHz": 0.4}, "Mg3": {"Vzz_1e21_V_per_m2": 0.14, "asymmetry": 0.07, "isotope": "25Mg", "quadrupole_coupling_size_MHz": 0.671, "highest_NQR_line_MHz": 0.201}, "Mg4": {"Vzz_1e21_V_per_m2": 0.42, "asymmetry": 0.77, "isotope": "25Mg", "quadrupole_coupling_size_MHz": 2.04, "highest_NQR_line_MHz": 0.561}, "Mg5": {"Vzz_1e21_V_per_m2": -0.47, "asymmetry": 0.75, "isotope": "25Mg", "quadrupole_coupling_size_MHz": 2.26, "highest_NQR_line_MHz": 0.623}, "Cr": {"Vzz_1e21_V_per_m2": 0.8, "asymmetry": 0.07, "isotope": "53Cr", "quadrupole_coupling_size_MHz": 2.9, "highest_NQR_line_MHz": 1.45}, "Al1": {"Vzz_1e21_V_per_m2": -0.2, "asymmetry": 0.24, "isotope": "27Al", "quadrupole_coupling_size_MHz": 0.695, "highest_NQR_line_MHz": 0.206}, "Al2": {"Vzz_1e21_V_per_m2": -0.15, "asymmetry": 0.1, "isotope": "27Al", "quadrupole_coupling_size_MHz": 0.532, "highest_NQR_line_MHz": 0.159}, "Al3": {"Vzz_1e21_V_per_m2": -0.53, "asymmetry": 0.33, "isotope": "27Al", "quadrupole_coupling_size_MHz": 1.89, "highest_NQR_line_MHz": 0.554}}}, "ground_state": {"method": "r²SCAN", "program": "dft", "energy_above_hull_meV_per_atom": 37, "magnetic_order": "antiferromagnetic"}, "notes_on_the_results": {"notes": ["At Al1, a coarser mesh of k-points changes the gradient by 17%.", "At Al2, a coarser mesh of k-points changes the gradient by 20%.", "At Al3, a coarser mesh of k-points changes the gradient by 7%.", "By Löwdin's projections, Al1's p orbital along the axis of Vzz holds 1.13 electrons, and the two across it 0.98 each on average; Al2's p orbital along the axis of Vzz holds 1.12 electrons, and the two across it 0.98 each on average; Al3's p orbital along the axis of Vzz holds 1.10 electrons, and the two across it 0.97 each on average. These counts move charge from anions to cations, so they compare only between sites with like neighbours, and to about 0.03 electron. In our tests an imbalance of under 0.2 electron followed the gradient poorly.", "At Mg1, Mg2, Mg3, Mg4, Mg5 and Cr, a coarser mesh of k-points may change the gradient by up to a quarter, or by 0.04 × 10²¹ V/m² where it is small.", "The gradients are those of the magnetic state, whose order, uneven filling of the orbitals or slight distortion can give a site a gradient or an asymmetry that the structure's symmetry forbids. Where it makes a site's atoms differ, the largest is given. Vzz runs from −0.150 to −0.134 at Al2, from −0.53 to −0.51 at Al3 and from −0.47 to −0.45 at Mg5. An NQR line leaves out the hyperfine field of that order, which would split it.", "Where the asymmetry is near 1, Vzz's sign and axis say little.", "The remaining notes are on the crystal's structure and ground state.", "Learned potentials relaxed some other structures of this formula and put them higher, and DFT didn't calculate them, so one may still be lower.", "A non-collinear magnetic order, of which none was calculated, is likely to be lower."]}, "run_times": {"this_property": ["r²SCAN single point with electric field gradients, 2 runs (58 atoms, spin-polarised): 2.1 min (48 k-points) and 5.5 min (96 k-points) on 16 vCPUs (AMD EPYC).", "r²SCAN single point (58 atoms, 108 k-points, spin-polarised): 6.6 min on 16 vCPUs (AMD EPYC).", "Together these used 3.8 vCPU-hours."]}}